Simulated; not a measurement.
{"formula": "LaCo4Cu", "space_group": "P-6m2", "property": "optical response and colour of a metal", "method": {"name": "r²SCAN", "program": "dft", "known_error": "In our tests on 21 metals, its reflectance near 633 nm missed the measured one by 4 percentage points in the median, but by 19 to 28 in copper, TiN and AuAl₂, and in an earlier test by 38 in VN."}, "notes": ["The spectrum is that of independent particles, without local fields or spin–orbit coupling. The free electrons' damping isn't calculated, but taken as 0.1 eV. The transitions between bands are smeared by 0.1 eV, and their lifetimes, which would smooth peaks and dips, are left out.", "A reflectance is a flat surface's at normal incidence, and the colour is that of its mirror reflection in daylight. They and ε are means over polarisations. The film is free-standing and has that mean ε, and the sunlight is AM1.5G. The sphere is far smaller than the wavelength, and a value for a range is a mean over photon energy.", "These are the figures of the magnetic order that is given, and can change much with that order. The plasma energy and colour can be far off if the moments are false. r²SCAN misplaces the f levels of La, so the transitions from or to them are unreliable.", "The lowest plasmon is taken as the first energy at which ε₁ rises through zero with an ε₂ under 2, or under 5 if that zero is sharp. The strongest peak of energy loss can lie far higher. Over 8 eV ε₁ often grazes zero, so the plasmon can be many eV wide, and another zero could have counted. Its energy hasn't been tested against measurement.", "The remaining notes are on the crystal's structure and ground state.", "r²SCAN puts the magnetic metals Cr, Fe and Co too low in energy beside many of their compounds, so one that has been made can seem unstable, most of all where that element is among its competing phases.", "r²SCAN can give a metal moments that are too large, or that the real one lacks, and can choose the wrong order."], "caution": "The crystal's structure or ground state is in some doubt; see the notes after the results.", "values": {"unscreened_plasma_energy_of_free_electrons_eV": 4.05, "least_unscreened_plasma_energy_over_polarisations_eV": 3.52, "polarisation_of_plasmon_and_onset": "along c", "lowest_plasmon_eV": 10.81, "interband_onset_eV": null, "reflectance_percent": {"450 nm": 53, "550 nm": 59, "633 nm": 60, "650 nm": 61}, "permittivity_at_633_nm": {"ε1": -5.3, "ε2": 22}, "interband_ε2": {"0.5 eV": 71, "0.75 eV": 59, "1 eV": 43, "1.25 eV": 30, "1.5 eV": 27, "2 eV": 21, "3 eV": 12, "5 eV": 7.8}, "plasmonic_quality_−ε1/ε2_at_633_nm": 0.25, "colour_CIELAB": {"L*": 81, "a*": -1, "b*": 5, "C*": 5}, "sunlight_absorbed_by_an_opaque_piece_percent": 38, "daylight_through_a_10_nm_film_percent": 23, "width_of_hyperbolic_range_eV": 0.0, "absorption_of_a_small_sphere_in_water_um2_per_um3": {"400 to 700 nm": 17, "700 to 1350 nm": 4.5}, "mean_interband_ε2_from_800_to_2500_nm": 44}, "structure": {"cell": {"a": 5.031, "c": 3.998}, "sites": [["La", "1a", 0, 0, 0], ["Co", "1c", "1/3", "2/3", 0], ["Co", "3k", 0.4992, 0.5008, 0.5], ["Cu", "1e", "2/3", "1/3", 0]], "relaxed_in": "r²SCAN", "starting_structure": "a guess, made by putting other elements into another crystal's structure, and relaxing or resizing it with learned potentials"}, "ground_state": {"method": "r²SCAN", "program": "dft", "energy_above_hull_meV_per_atom": 121, "magnetic_order": "ferromagnetic"}, "notes_on_the_results": {"notes": ["The free electrons' plasma energy is 4.05 eV (3.5 across c and 4.9 along c). The plasmon is given for light polarised along c, where the crystal conducts best. That polarisation's ε₁ first rises through zero at 8.58 eV, but with an ε₂ of 2.1 that is too damped to count as a plasmon. With such a loss a zero counts only if its width is under a fifth of its energy, and this one's width is 3.99 eV. The lowest zero that is sharp, or has little loss, is the plasmon at 10.81 eV.", "For light polarised along c, the ε₂ of the transitions between bands is already over 1 at 0.3 eV, the lowest energy that is looked at, so no onset is given. A clear window, in which it stays under 1 just above the plasmon, is looked for only where the plasmon lies under 5 eV.", "At 633 nm, depending on the polarisation, it reflects 59% across c and 62% along c, a contrast of 2 points by the unrounded values.", "The absorption of a small sphere of it in water has no strong, clear peak between 0.5 and 5 eV, but rises to 68 μm² per μm³ by 5 eV. The sphere's plasmon needs ε₁ near −3.5 and a small ε₂.", "From 1.49 eV to 1.58 eV, ε₁ is negative for one polarisation and positive for another. But to count as hyperbolic it has to be larger in size than ε₂ in both, and no such range is 0.05 eV wide. Within that stretch it comes nearest at 1.52 eV, where ε is 0.25 + 29i across c and −13 + 25i along c.", "The remaining notes are on the crystal's structure and ground state.", "The search of magnetic orders also led to another form, with space group Amm2 and 14.86 Å³ per atom, which is 8 meV per atom lower, and which the energy above the hull doesn't count."]}, "run_times": {"this_property": ["r²SCAN single point with independent-particle optics (6 atoms, 1,400 k-points, 113 bands, k·p interpolation between the k-points, spin-polarised): 3.8 min on 4 vCPUs (AMD EPYC)."]}}